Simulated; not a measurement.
{"material": "amorphous HfO₂", "defect": "Al in place of Hf", "method": "These results are calculated by density functional theory, in the hybrid HSE06 unless a key names another functional. The film is modelled by 6 periodic cells, with no surface, which were chosen from 12 for a low energy and a wide gap. First the learned potential PET-MAD-S 1.6 quenched them from the melt at about 70 K/ps, with springs to keep hot anions from pairing. r²SCAN then aged each by keeping whichever of over 100 local disturbances lowered it, and r²SCAN+rVV10 relaxed it to zero stress. Plain r²SCAN then relaxed its atoms once more. Each site is a random Hf atom of a cell. The film only relaxes about the defect, and isn't melted or annealed with it, so an impurity that was there during growth may be bonded otherwise. Our plane-wave PAW DFT code relaxed each charge at fixed volume and spin, first in r²SCAN (500 eV) from distorted starts and from the neighbouring charges' structures, and then in HSE06 (450 eV) from the best of those, at Γ. Spin–orbit coupling and zero-point motion are left out. Charged cells have Kumagai and Oba's correction, and vertical levels that of Gake et al., both in our own code, with the film's dielectric constants from perturbation theory in r²SCAN, at Γ in one to three of its cells.", "known_error": "In our tests, mostly on vacancies, H and main-group guests in oxides and nitrides, a site's thermodynamic level in HSE06 moved by 0.05 eV in VASP at the same structures (root mean square), by 0.2 in a cell four times as large, and by 0.2 with 60% more starts, which moved a mean of six sites by 0.1. Most hardly moved, and a few by 1 eV or more. Those starts moved HSE06's vertical levels by 0.4 eV, and formation energies in both HSE06 and r²SCAN by 0.2, apart from two sites in Si₃N₄. Where we compared them, HSE06's gaps of such cells lay from about 1.5 eV under measured ones (SiO₂ and AlN) to about 1 over (Nb₂O₅), so whether a level near an edge is in a real film's gap isn't settled.", "check_against_measurements": "In HSE06, eleven vertical levels in amorphous oxides were 0.9 eV from measured absorption, photoemission and detrapping energies (root mean square), which misses our bar of 0.6, though an absorption also has the attraction that these leave out. The error in a change was 1.2 eV, against 2.1 for predicting none. HSE06's thermodynamic levels in two silicate glasses failed against redox potentials in melts: under 80% of pairs were in order, and changes were worse than predicting none. A melt compensates each charge and these cells don't, and the errors follow the defect's charge, by about 1 eV for each unit.", "definitions": "A level is the Fermi level at which two relaxed charges are equal in energy, whatever barrier lies between them. A vertical level keeps the atoms of its first charge, and has no attraction between electron and hole. Each method's edges are its own highest filled and lowest empty levels of the same cell with nothing added. They can be tail states, and they and the film's own traps can lie on the miscoordinated atoms that a fast quench leaves. U is the level at which a charge gains an electron less that at which it loses one. It is given only at sites where every carrier is on or beside the defect, and the spin on the Al changes in both steps with no bond between anions made or broken, so its mean needn't be the difference of the mean levels. A carrier counts as spread if under about half of it lies in a sphere of 15 atoms' volume. So small a cell can't hold a shallow, hydrogen-like state. A state with no unpaired electron is spin-restricted. Each method has its own state of each charge, which is the lowest that it found, except that one with a spread carrier has to be 0.7 eV lower to count, and one with a carrier trapped elsewhere 0.5 eV. Charges that weren't tried can be lower, as the film itself can trap further carriers. A bond is any contact within 0.45 Å of the covalent radii's sum that no third atom bridges at over 80°. Formation energies have the Fermi level at the method's own valence edge, and exchange atoms with fcc Al and hcp Hf. They leave out what the glass itself gained, where undoing the defect shows a gain. If the Al held all the change, its formal valence would be the charge plus 4. An atom's spin or share is that in its Voronoi cell.", "charges_tried": ["0", "−1"], "site": "1 of 6", "place_angstrom": [0.06, 4.59, 3.46], "bonds_of_the_Hf_that_was_there_in_r2scan": "O at 2.02, O at 2.04, O at 2.06, O at 2.08, O at 2.26, O at 2.28, O at 2.39, O at 2.75 Å", "the_host_cells_atoms_by_number_of_bonds_in_r2scan": {"Hf": {"6": 14, "7": 14, "8": 8}, "O": {"2": 1, "3": 41, "4": 29, "5": 1}}, "structure_before_relaxing_made_from_the_r2scan_host": {"lattice_angstrom": [[10.566, 0.143, -0.157], [0.142, 10.863, -0.103], [-0.16, -0.101, 11.085]], "positions_angstrom": {"Hf1": [2.83, 9.88, 4.2], "Hf2": [1.1, 7.46, 5.82], "Hf3": [1.39, 3.92, 6.67], "Hf4": [3.85, 0.9, 6.82], "Hf5": [7.63, 8.93, 0.02], "Hf6": [0.51, 0.97, 2.54], "Hf7": [5.43, 5.91, 0.82], "Hf8": [6.88, 2.79, 9.57], "Hf9": [0.2, 3.37, 9.79], "Hf10": [7.76, 5.95, 9.0], "Hf11": [4.7, 8.28, 9.58], "Hf12": [6.27, 1.46, 5.02], "Hf13": [2.4, 4.17, 1.29], "Hf14": [4.3, 10.54, 1.34], "Hf15": [9.91, 8.02, 3.05], "Hf16": [9.15, 10.54, 5.29], "Hf17": [3.37, 2.3, 9.87], "Hf18": [4.66, 7.24, 6.59], "Hf19": [7.89, 0.35, 2.36], "Hf20": [9.37, 0.56, 10.02], "Hf21": [6.86, 10.21, 8.13], "Hf22": [10.09, 8.23, 8.78], "Hf23": [8.76, 3.55, 6.16], "Hf24": [6.33, 8.5, 3.11], "Hf25": [2.98, 2.38, 4.25], "Hf26": [1.3, 10.69, 7.79], "Hf27": [5.25, 2.62, 1.64], "Hf28": [8.43, 3.65, 1.19], "Hf29": [0.07, 6.25, 0.44], "Hf30": [7.87, 7.48, 5.91], "Hf31": [2.57, 5.91, 9.0], "Hf32": [5.49, 4.24, 6.86], "Hf33": [1.37, 9.25, 11.39], "Hf34": [6.95, 5.21, 3.91], "Hf35": [3.57, 5.76, 3.68], "O36": [3.37, 9.23, 10.92], "O37": [9.57, 8.49, 5.09], "O38": [4.22, 0.54, 4.81], "O39": [8.63, 4.25, 3.15], "O40": [2.27, 2.12, 6.36], "O41": [9.65, 5.28, 9.69], "O42": [1.65, 5.54, 2.61], "O43": [7.63, 1.1, 8.89], "O44": [7.4, 4.0, 7.93], "O45": [3.64, 5.94, 1.58], "O46": [0.39, 12.24, 8.94], "O47": [6.81, 3.52, 5.24], "O48": [5.11, 5.43, 5.17], "O49": [10.19, 3.73, 7.6], "O50": [8.99, 2.66, 10.37], "O51": [10.46, 3.65, 5.08], "O52": [4.62, 2.68, 5.79], "O53": [3.1, 7.26, 5.18], "O54": [4.35, 1.15, 11.2], "O55": [5.33, 8.9, 7.7], "O56": [0.48, 11.11, 0.58], "O57": [2.15, -0.59, 2.12], "O58": [1.9, 2.61, -0.04], "O59": [2.14, 3.74, 8.69], "O60": [1.23, 8.68, 4.12], "O61": [7.28, 10.46, 4.15], "O62": [7.04, 4.73, 10.56], "O63": [3.84, 1.41, 2.5], "O64": [6.16, 7.8, 1.01], "O65": [2.97, 0.69, 8.67], "O66": [1.38, 2.88, 2.81], "O67": [6.01, 9.84, 10.01], "O68": [10.43, 4.32, 0.96], "O69": [8.49, 10.78, 0.35], "O70": [8.93, 7.05, 7.67], "O71": [0.64, 8.7, 7.35], "O72": [0.51, 8.13, 1.46], "O73": [8.61, 9.6, 9.19], "O74": [5.5, 6.5, 3.01], "O75": [8.98, 7.48, 10.52], "O76": [10.68, 6.4, 4.44], "O77": [6.57, 1.85, 3.04], "O78": [4.28, 3.85, 0.23], "O79": [2.4, 4.37, 4.91], "O80": [1.57, 5.08, 10.73], "O81": [3.95, 5.31, 7.51], "O82": [3.97, 3.81, 2.96], "O83": [7.83, 7.12, 3.82], "O84": [8.25, 5.44, 5.61], "O85": [5.99, 8.08, 5.23], "O86": [9.84, 10.76, 3.3], "O87": [0.06, 11.17, 6.43], "O88": [6.11, -0.6, 1.78], "O89": [9.62, 6.34, 2.04], "O90": [6.39, 6.3, 7.3], "O91": [4.21, 6.37, 10.19], "O92": [3.28, 7.69, 8.19], "O93": [6.61, 7.43, 9.67], "O94": [6.91, 2.36, 0.45], "O95": [5.85, 0.65, 6.95], "O96": [9.22, 1.97, 2.02], "O97": [1.09, 7.4, 10.07], "O98": [8.2, 1.56, 5.74], "O99": [6.47, 4.42, 1.95], "O100": [8.0, 9.49, 6.66], "O101": [0.52, 9.84, 9.56], "O102": [8.29, 8.94, 2.13], "O103": [1.32, 5.94, 7.26], "O104": [1.69, 0.76, 4.18], "O105": [2.78, 10.13, 6.31], "O106": [4.37, 9.18, 3.05], "O107": [5.03, 2.86, 8.65], "Al108": [0.06, 4.59, 3.46]}}, "gap_in_hse06_ev": 5.63, "gap_in_r2scan_ev": 4.49, "levels": [{"charges": "0/−1", "above_valence_edge_in_hse06_ev": 1.21, "below_conduction_edge_in_hse06_ev": 4.42, "above_valence_edge_in_r2scan_ev": 0.6, "notes_on_hse06": ["Here the spin changes on the atoms beside the Al, and hardly on the Al itself."]}], "vertical_levels": [{"from_charge": "0", "to_charge": "−1", "above_valence_edge_in_hse06_ev": 3.35, "below_conduction_edge_in_hse06_ev": 2.29}], "states_in_hse06": [{"charge": "0", "unpaired_electrons": 1, "carriers": "on or beside the defect", "lowest_of_the_charges_tried_at_fermi_levels": "below 1.21 eV", "formation_energy_in_r2scan_ev": 4.21, "bonds_of_the_added_Al": "O at 1.81, O at 1.82, O at 1.85, O at 1.95, O at 2.10, O at 2.20 Å", "atoms_with_most_spin": [{"atom": "O39", "spin": 0.58, "from_the_added_atom_angstrom": 1.9, "bonds": "Al at 1.95, Hf at 2.11, Hf at 2.48 Å"}, {"atom": "O89", "spin": 0.4, "from_the_added_atom_angstrom": 3.0, "bonds": "Hf at 2.09, Hf at 2.11, Hf at 2.58 Å"}], "other_minima": [{"uncorrected_energy_over_this_in_hse06_ev": 0.15, "unpaired_electrons": 1}, {"uncorrected_energy_over_this_in_hse06_ev": 0.54, "unpaired_electrons": 1}], "unpaired_electrons_tried_in_either_method": [1], "starts": {"HSE06": 4, "r²SCAN": 9}, "largest_force_ev_per_angstrom": 0.023, "relaxed_positions_of_atoms_that_moved_over_0.15_angstrom": {"Hf15": [9.82, 7.77, 3.02], "Hf28": [8.57, 3.8, 1.13], "O39": [9.12, 4.54, 3.03], "O42": [1.48, 5.44, 2.66], "O68": [10.56, 4.27, 0.65], "O89": [9.23, 6.22, 1.72], "Al108": [0.4, 4.53, 3.81]}}, {"charge": "−1", "unpaired_electrons": 0, "lowest_of_the_charges_tried_at_fermi_levels": "above 1.21 eV", "formation_energy_in_r2scan_ev": 4.8, "correction_included_in_hse06_ev": 0.36, "bonds_of_the_added_Al": "O at 1.76, O at 1.82, O at 1.84, O at 1.91, O at 2.01 Å", "unpaired_electrons_tried_in_either_method": [0], "starts": {"HSE06": 1, "r²SCAN": 9}, "largest_force_ev_per_angstrom": 0.008, "relaxed_positions_of_atoms_that_moved_over_0.15_angstrom": {"Hf7": [5.21, 5.91, 0.97], "Hf13": [2.26, 4.13, 1.37], "Hf35": [3.48, 5.66, 3.81], "O41": [9.74, 5.35, 9.54], "O42": [1.48, 5.19, 2.91], "O45": [3.39, 5.97, 1.73], "O51": [10.51, 3.88, 4.97], "O62": [7.23, 4.7, 10.53], "O63": [3.99, 1.35, 2.56], "O66": [1.57, 2.62, 2.67], "O68": [10.45, 4.31, 0.73], "O76": [10.58, 6.5, 4.47], "O79": [2.6, 4.27, 5.06], "Al108": [-0.18, 4.92, 3.63]}}]}